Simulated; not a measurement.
{"formula": "Tl2HgPuSe4", "space_group": "P2/m", "property": "magnetic ground state among collinear orders", "method": {"name": "r²SCAN+rVV10", "program": "dft", "known_error": "On compounds of Ce, Yb and the actinides in our tests, it told rightly whether a magnet has a net moment or is an antiferromagnet in 29 of 41, and gave moments to 30 of 43 that have no magnetic order."}, "notes": ["The moments are spins alone, and a site's is that within a sphere whose radius is about 0.4 of its atom's shortest bond.", "A label such as Se1 counts that element's sites, in the structure's order.", "The values with spin–orbit coupling rest on a further run, with no atom moved and the spins started along c. All the others leave it out. A small change in an actinide's spin doesn't show that the coupling matters little.", "A partly filled 5f shell has several states in r²SCAN, and a calculation can end in one that is up to 0.1 eV per atom above the lowest, with another gap and another ranking of the magnetic orders.", "The moments on plutonium are the spins alone, without the orbital moment, which opposes the spin and is usually as large or larger. The real moments on plutonium, and their order, may be quite different, or they may vanish. With five 5f electrons plutonium's real moment is about 1 μB at most, and with six it is zero, so a larger spin here doesn't mean a larger real moment.", "r²SCAN puts the filled 5f levels of plutonium too high and the empty ones too low, so the real gap may be much wider than r²SCAN's.", "With spin–orbit coupling a gap in r²SCAN+rVV10 is usually too narrow, so it needn't be nearer the real one than the gap without."], "caution": "Some of these results are doubtful; see the notes after them.", "structure": {"cell": {"a": 7.101, "b": 4.151, "c": 8.037, "beta": 109.32}, "sites": [["Tl", "1a", 0, 0, 0], ["Tl", "1e", 0.5, 0.5, 0], ["Hg", "1f", 0, 0.5, 0.5], ["Pu", "1g", 0.5, 0, 0.5], ["Se", "2m", 0.2376, 0, 0.7045], ["Se", "2n", 0.2779, 0.5, 0.2815]], "relaxed_in": "r²SCAN+rVV10", "starting_structure": "a calculated one from the Alexandria database"}, "values": {"magnetic_order": "antiferromagnetic", "kind_of_order_is_decided_in_this_method": true, "net_moment_μB_per_formula_unit": 0.0, "site_moments_μB": {"Pu": [4.36, -4.36], "Se1": [0.08, -0.08]}, "with_spin_orbit": {"sizes_of_spin_moments_μB": {"Pu": 4.12}}, "without_it_on_the_same_k_points": {"sizes_of_spin_moments_μB": {"Pu": 4.37}}}, "ground_state": {"method": "r²SCAN+rVV10", "program": "dft", "energy_above_hull_meV_per_atom": 59}, "notes_on_the_results": {"notes": ["By their coarse meshes of k-points, the list's energies can be several meV off.", "Spins are opposed in all of the Pu–Pu pairs at 4.15 Å. The spins form alternating (011) layers, 3.6 Å apart.", "This is the lowest state found from eight collinear starts. The list's distances and energies, per Pu, are from rougher runs with fewer k-points, on the structure relaxed from parallel spins. With the two compared states relaxed and with the full k-points, this state lies 12.6 meV per Pu below parallel spins. The order that is lowest in the list ends 5.5 meV per Pu above this one. The list leaves out further states, from +14.4 up.", "This order ends lower than in the list, after a relaxation that strains the crystal by up to 1.8%."]}}